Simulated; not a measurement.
{"title": "A matched pair for the selective deposition of HfO₂: Hf(NEtMe)₄, with no inhibitor, on Cu(111) and on Ta₂O₅", "precursor": "Hf(NEtMe)₄ [tetrakis(ethylmethylamido)hafnium]", "series": ["Selective deposition: each precursor, with no inhibitor, on two surfaces. The first is bare Cu(111), and the second is amorphous Ta₂O₅ with 4.7 OH per nm²", "Selective deposition: Hf(NEtMe)₄ [tetrakis(ethylmethylamido)hafnium], with no inhibitor, on two surfaces. The first is bare Cu(111), and the second is each member in turn"], "method": "Plane-wave PAW DFT, on periodic slabs. Learned potentials quenched any glass and proposed the poses and paths, and r²SCAN+rVV10 refined the lowest, so it gives the structures, bond lengths and charges. The other functionals' energies are single points on those structures, with hybrids only where the slab has a gap. A lower pose or path may exist, and only a few sorts of first reaction were searched.", "known_errors": "Such calculations failed our test of whether they predict a measured selectivity. A kinetic rule, which we fixed beforehand, turned their energies into a call of growth on one surface, on the other, or with no selectivity. It was right for 22 of 50 published cases (44%), where always saying “no selectivity” is right for 25. Of the 25 selective cases it got 6 and had 3 backwards, and it called 9 of the other 25 selective. Where all the functionals agreed it was right for 19 of 38. On 24 further cases it got 11, as does that same guess. This tests the slabs, the energies and that rule together, and says nothing of any one energy's accuracy. The simpler comparisons of rates that are given here weren't tested themselves, and neither they nor the methods' agreement should be read as a forecast of whether or where a film grows. Each surface is one small, ideal patch, which is taken to stay as it is. A rate is that of the most reactive site that was found, however scarce, so a face with few such sites can seem as reactive as one with many. Steps, grain boundaries, dirt, later reactions, the precursor's decomposition in the gas and the growth of nuclei are left out, so a ratio of first steps' rates isn't a film's selectivity. This method's transition states missed our check against measurements: r²SCAN+rVV10 put 18 of 19, mostly of small molecules on silicon and metals, lower against the gas than experiments do, and was off by 0.38 eV on average (76% of their mean size, or 3.7 decades in a rate at 250 °C), and rev-vdW-DF2 by 0.30 eV (59%). A second check judged r²SCAN+rVV10's mean errors by pass marks that we fixed beforehand. Its measurements are mostly of small molecules, and its desorptions mostly of weakly bound ones, near 200 K. The 55 free-energy barriers to desorption from metals were 22% off, mostly too high, which passes, but is no better than guessing one value for all (rev-vdW-DF2 was 30% off, mostly too low, and misses). Without Au and Ag r²SCAN+rVV10's error is 32%, which would miss. The 31 on bare oxides and graphite were 18% off, which passes (rev-vdW-DF2 was 29% off, and misses). The 20 prefactors of desorption were 1.5 decades off, mostly too high, which only just passes, but is no better than guessing one value for all. The 16 free-energy barriers to a first reaction on metals were 26% off, mostly too low, which misses (rev-vdW-DF2 was 26% off, mostly too low, and misses). The 14 free-energy barriers to a layer's decomposition on metals were 51% off, mostly too high, which misses, and is no better than guessing one value for all (rev-vdW-DF2 was 50% off, and misses). The worst was four times too high, in a perfect layer that left its fragments no free site, and 3 more layers gave no value. The 10 chances that a precursor reacts at a collision were 4.2 decades off, too high in 8, which misses, and is no better than guessing one value for all (rev-vdW-DF2 was 4.0 decades off, too high in 8, and misses). About half of those references are our estimates from the dose that saturates a face, whereas the calculation is for its best site. The 12 chances that H₂ or CH₄ reacts at a collision with a metal were 1.6 decades off, too high in 12, which passes (rev-vdW-DF2 was 1.0 decades off, too high in 10, and passes). The 43 full layers' densities were 27% off, which misses. On metals the outcome was right for 42 of 43 molecules that react on heating, and 18 of 27 that leave whole, which misses. Another 5 of its slowest cases hadn't ended. No rate was checked for a precursor of Mo, Ru or Hf, on a native oxide, or for any precursor on a layer. The Ta₂O₅ slab isn't in its lowest form. The values here count from the slab as it was prepared, unless they say otherwise.", "definitions": "Energies are electronic ones, in eV, with no zero-point term. A binding energy, a top and a reaction energy count from the surface and the molecule apart, and are negative where they lie lower. A reaction's top is its highest saddle, or what stands in for one, and its products may lie higher still. Its barrier is that top above the whole molecule's bound state, as it's given. No barrier was searched between that state and the gas or a path's start, so the desorption barrier is taken as the binding's size. A reaction's values are those of the site where its path was followed, and its product may lie lower at another. A table of the fastest reaction's rates takes each method's own fastest at each temperature. A star marks what is bound to the surface, and ·H a molecule or ligand that has taken up a hydrogen.", "rates": {"about": "Rates are by transition-state theory, from each named method's energies on r²SCAN+rVV10's structures, with a value for each temperature. The spread is the range of the methods' logarithms. rev-vdW-DF2 and optB88-vdW are close kin, so their agreement shows little. Gases are ideal, with their translation, rigid rotation, symmetry number and spin. Calculated vibrations are r²SCAN+rVV10's harmonic ones, of the whole molecule and of the surface's light atoms that it engages. A small imaginary one counts as real, and any under 50 cm⁻¹ is raised to that. Estimated vibrations come from a rule of ours, which turns a gas's rigid motions into soft vibrations and is fitted to calculated ones, so their prefactors are only typical ones. On 919 calculated states, most of them outside that fit, it misses the free energy's thermal part by 12% on average (about 13-fold in a rate at 280 °C), and by far more with bulky ligands, so it's shifted to match a like calculated state where there is one. Every site is taken to cover 0.2 nm², to match the calculated one, to ignore its neighbours and to trap each molecule that strikes it while it's empty. Desorption follows from that by detailed balance. “At once” marks a constant over kT/h, about 10¹³ s⁻¹, where this theory fails and no spread is given. A reaction's rate is how fast an unreacted site is converted for good, if that were its only reaction. A product can fall back until its by-product leaves, or until a further step uses it up, which is assumed to take a second. Only the time that a site spends unreacted is counted, so a rate can exceed that step's. A reaction with no barrier, whose product lies below the bound molecule, is taken straight from the gas, with no wait as that molecule, so its rate is an upper limit. An H atom that splits off an arriving molecule on a metal is assumed not to return. The rate includes the wait for a molecule, so it can't exceed the collisions, and methods that all reach that limit may still differ on the barrier. Tunnelling, other conformers and a weakly bound molecule's free gliding are left out, so the spread isn't the whole error. These are single steps on an ideal face, and not rates of growth.", "celsius": [150, 250, 350], "pressures_Pa": {"precursor": 10}}, "surfaces": {"Cu(111)": {"is": "bare Cu(111)", "work_function_eV": {"r²SCAN+rVV10": 4.94}}, "Ta₂O₅": {"is": "amorphous Ta₂O₅ with 4.7 OH per nm²", "note": "This is one patch of 1.3 nm² of one glass, whose sites differ from each other and from other patches'.", "slab's_band_edges_from_the_vacuum_eV": {"r²SCAN+rVV10": {"highest_filled": -6.63, "lowest_empty": -2.87}, "HSE06-D3(BJ)": {"highest_filled": -7.41, "lowest_empty": -2.54}}}}, "precursor_on_the_clean_surfaces": {"Cu(111)": {"cell": "1.48 nm², 108 atoms before the gas, 3×3 k-points and 510 eV", "whole_molecule": {"held_by": "3 bonds between its Hf and the face's Cu and 2 bonds between its N and the face's Cu", "shortest_distances_Å": {"its Hf to the face's Cu": 3.02, "its N to the face's Cu": 2.22}, "its_most_stretched_bond": "Hf–N, by 4%", "bader_charge_of_the_bound_molecule_e": 0.11, "binding_energy_eV": {"r²SCAN+rVV10": -1.93, "rev-vdW-DF2": -1.32, "optB88-vdW": -1.54, "spread": "0.61 eV (32%)"}, "vibrations": "calculated", "desorption": {"log10_prefactor_per_second_at_250_C": 21.7, "log10_rate_constant_per_second": {"r²SCAN+rVV10": [-0.3, 3.9, 6.7], "rev-vdW-DF2": [6.9, 9.7, 11.6], "optB88-vdW": [4.3, 7.7, 9.9], "spread": [7.2, 5.8, 4.9]}}}, "fastest_reaction_by_r²SCAN+rVV10_at_250_C": {"equation": "Hf(NEtMe)₄ → C₁₂H₃₁HfN₄* + H*, by C–H scission", "doubts": ["Some of these results are doubtful; see the notes after them."], "sort": "scission of one of its C–H bonds", "lengths_at_its_top_Å": {"C–H, parting": 1.64}, "bader_charge_of_the_gas's_atoms_at_its_end_e": 0.3, "barrier_eV": {"r²SCAN+rVV10": 0.6, "rev-vdW-DF2": 0.56, "optB88-vdW": 0.61, "spread": "0.05 eV (8%)"}, "top_eV": {"r²SCAN+rVV10": -1.33, "rev-vdW-DF2": -0.76, "optB88-vdW": -0.93, "spread": "0.57 eV (43%)"}, "reaction_energy_eV": {"r²SCAN+rVV10": -1.64, "rev-vdW-DF2": -1.05, "optB88-vdW": -1.23, "spread": "0.59 eV (36%)"}, "vibrations": "calculated and estimated", "log10_prefactor_per_second_at_250_C": 13.6, "notes_on_the_results": {"doubts": ["By r²SCAN+rVV10 at 250 °C its H could return within a second, so its rate holds only if that H is carried off."]}}, "log10_rate_of_the_fastest_reaction_per_site_per_second": {"r²SCAN+rVV10": [4.1, 4.1, 4.0], "rev-vdW-DF2": [4.1, 3.6, 2.6], "optB88-vdW": [4.1, 4.0, 3.7], "spread": [0.0, 0.5, 1.4]}, "other_reactions": [{"equation": "Hf(NEtMe)₄ → Hf(NEtMe)₃* + NEtMe*", "doubts": ["Some of these results are doubtful; see the notes after them."], "r²SCAN+rVV10": {"top_eV": -1.52, "reaction_energy_eV": -2.09}, "notes_on_the_results": {"doubts": ["At 250 °C its product mostly falls back.", "Its reaction energy is that of a lower form of the product, to which no way was calculated."]}}]}, "Ta₂O₅": {"cell": "1.27 nm², 102 atoms before the gas, 1×1 k-points and 540 eV", "doubts": ["Some of these results are doubtful; see the notes after them."], "whole_molecule": {"held_by": "1 bond between its N and the face's Ta and 1 bond between its Hf and the face's O", "shortest_distances_Å": {"its N to the face's Ta": 2.17, "its Hf to the face's O": 2.2}, "its_most_stretched_bond": "Hf–N, by 14%", "bader_charge_of_the_bound_molecule_e": 0.21, "binding_energy_eV": {"r²SCAN+rVV10": -2.12, "rev-vdW-DF2": -1.77, "optB88-vdW": -2.23, "HSE06-D3(BJ)": -2.26, "ωB97M-V": -2.23, "spread": "0.49 eV (23%)"}, "vibrations": "calculated", "desorption": {"log10_prefactor_per_second_at_250_C": 22.3, "log10_rate_constant_per_second": {"r²SCAN+rVV10": [-1.1, 3.4, 6.4], "rev-vdW-DF2": [3.1, 6.8, 9.2], "optB88-vdW": [-2.4, 2.4, 5.5], "HSE06-D3(BJ)": [-2.7, 2.1, 5.3], "ωB97M-V": [-2.4, 2.3, 5.5], "spread": [5.8, 4.7, 3.9]}}}, "fastest_reaction_by_r²SCAN+rVV10_at_250_C": {"equation": "O–H* + Hf(NEtMe)₄ → O–Hf(NEtMe)₃* + HNEtMe", "doubts": ["Some of these results are doubtful; see the notes after them."], "sort": "exchange of its NEtMe with the face's O–H", "desorption_barrier_of_the_by_product_eV": {"r²SCAN+rVV10": 1.02, "rev-vdW-DF2": 0.91, "optB88-vdW": 1.15, "HSE06-D3(BJ)": 1.03, "ωB97M-V": 1.11, "spread": "0.24 eV (24%)"}, "vibrations": "calculated", "notes_on_the_results": {"doubts": ["No barrier was found on the path to its product, so its rate is an upper limit."]}}, "log10_rate_of_the_fastest_reaction_per_site_per_second": {"r²SCAN+rVV10": [4.1, 4.1, 4.0], "rev-vdW-DF2": [4.1, 4.1, 4.0], "optB88-vdW": [4.1, 4.1, 4.0], "HSE06-D3(BJ)": [4.1, 4.1, 4.0], "ωB97M-V": [4.1, 4.1, 4.0], "spread": [0.0, 0.0, 0.0]}, "other_reactions": [{"equation": "Hf(NEtMe)₄ → Hf(NEtMe)₃* + NEtMe*", "doubts": ["Some of these results are doubtful; see the notes after them."], "r²SCAN+rVV10": {"top_eV": -1.46, "reaction_energy_eV": -1.82}, "notes_on_the_results": {"doubts": ["At 250 °C its product mostly falls back.", "Its reaction energy is that of a lower form of the product, to which no way was calculated."]}}], "notes_on_the_results": {"doubts": ["The bound molecule comes within 2.7 Å of its periodic image, so its energy includes that contact."]}}}, "comparison": {"about": "These are calculated steps on ideal slabs, and no forecast of whether or where a film grows, even where the methods agree. A rule that we built on such steps called 22 of 50 published cases of selective deposition rightly (44%), where always saying “no selectivity” gets 25. What follows comes from the same states as the rates above. The precursor's uptake is how often an empty site gains it for at least a second. Where the bound molecule stays that long, every collision is assumed to count, less any that a calculated saddle before that state turns back. Otherwise it's the collisions times the chance of its likeliest reaction that leaves its central atom there. It has a range where a product can fall back or carry that atom off, or where the whole molecule, if it ignored its neighbours, would fill most sites but leaves within a second, as the further step that uses that state up takes a second or no time. Where r²SCAN+rVV10 has a by-product leave within that second, its calculated exit is the further step, and gives no range.", "log10_of_the_precursor's_uptake_on_Cu(111)_over_that_on_Ta₂O₅": {"r²SCAN+rVV10": [0.0, 0.0, 0.0], "rev-vdW-DF2": [0.0, -0.4, -1.5], "optB88-vdW": [0.0, 0.0, -0.3], "spread": [0.0, 0.4, 1.5]}, "at_250_C": "By r²SCAN+rVV10, on Cu(111) the precursor is taken up by reacting (Hf(NEtMe)₄ → C₁₂H₃₁HfN₄* + H*, by C–H scission), at about 10^4 s⁻¹. On Cu(111) that holds only if the H that it loses doesn't return. On Ta₂O₅ the precursor is taken up by reacting (O–H* + Hf(NEtMe)₄ → O–Hf(NEtMe)₃* + HNEtMe), at about 10^4 s⁻¹. On Ta₂O₅ DFT didn't search for a barrier on the way to that path's start, so the rate may be too high. Its calculated uptake is within tenfold on the two by all 3 methods. It's over 1 s⁻¹ on both by all 3 methods."}, "run_times": {"about": "Measured hours of all the calculations that this pair draws on, most of which other records share. A card is a GPU.", "programs": ["dft", "dft", "PET-MAD-S 1.6.0", "simple-dftd3 1.7"], "r²SCAN+rVV10": {"core_hours": 1213.38}, "rev-vdW-DF2": {"core_hours": 57.89}, "optB88-vdW": {"core_hours": 50.72}, "HSE06-D3(BJ)": {"core_hours": 29.85, "card_hours": 0.01}, "ωB97M-V": {"core_hours": 128.8, "card_hours": 0.02}, "searches, and other runs": {"core_hours": 219.0, "card_hours": 0.12}}}